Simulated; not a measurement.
{"formula": "Bi3InSe6", "space_group": "P2_1/m", "property": "Bader charges", "method": {"name": "r²SCAN+rVV10, with Bader's analysis of the density", "program": "our DFT code", "known_error": "In our tests on over 100 crystals, our DFT code's and VASP's mean charges of an element differed by 0.01 e in the median, and by about 0.3 e at most, in perchlorates, where our DFT code's match a calculation with all the electrons."}, "notes": ["Sites are numbered by element in the order of the structure's list, and are given only where an element's atoms differ by 0.05 e or more.", "A Bader charge is not an oxidation state: in a salt it's usually smaller, and in an alloy it also counts how the atoms share the space.", "Our own script averages the atoms' charges, and gives any maximum of the density on a bond between two like atoms of a non-metal or metalloid to those atoms.", "The values leave out spin–orbit coupling.", "The remaining notes are on the crystal's structure and ground state.", "The ground state's band edges weren't searched for again with spin–orbit coupling, so its gap with that may be too wide. The ground state's two gaps alone don't show whether spin–orbit coupling has inverted the bands.", "Without spin–orbit coupling, the gap in r²SCAN+rVV10 of a compound of Pb, Bi or Po can be far wider than the real one, as it is in PbTe and Bi₂Te₃.", "With spin–orbit coupling a gap in r²SCAN+rVV10 is usually too narrow, unless the bands are inverted, so it needn't be nearer the real one than the gap without."], "caution": "The crystal's structure or ground state is in some doubt; see the notes after the results.", "values": {"mean_charges_e": {"Bi": 1.11, "In": 1.22, "Se": -0.76}, "charges_of_unlike_sites_e": {"Bi1": 1.16, "Bi2": 1.04, "Bi3": 1.13, "Se1": -0.7, "Se2": -0.84, "Se3": -0.8, "Se4": -0.86, "Se5": -0.65, "Se6": -0.7}, "mean_basin_volumes_Å3": {"Bi": 24.9, "In": 16.8, "Se": 32.2}}, "structure": {"cell": {"a": 9.526, "b": 4.068, "c": 14.692, "beta": 92.08}, "sites": [["Bi", "2e", 0.0121, 0.25, 0.1453], ["Bi", "2e", 0.4425, 0.25, 0.7183], ["Bi", "2e", 0.8512, 0.25, 0.4372], ["In", "2e", 0.6573, 0.25, 0.9527], ["Se", "2e", 0.1503, 0.25, 0.4277], ["Se", "2e", 0.1596, 0.25, 0.9821], ["Se", "2e", 0.1561, 0.25, 0.7193], ["Se", "2e", 0.5202, 0.25, 0.1099], ["Se", "2e", 0.5337, 0.25, 0.4074], ["Se", "2e", 0.7989, 0.25, 0.7959]], "relaxed_in": "r²SCAN+rVV10", "starting_structure": "a calculated one from the Alexandria database"}, "ground_state": {"method": "r²SCAN+rVV10", "program": "our DFT code", "energy_above_hull_meV_per_atom": 17, "magnetic_order": "none"}, "notes_on_the_results": {"notes": ["The remaining notes are on the crystal's structure and ground state.", "The crystal's relaxation moved far from the starting structure.", "Another structure of this formula, one from the Materials Project in space group R3m, lies 12 meV per atom below the crystal."]}, "run_times": {"this_property": ["Our DFT code, r²SCAN+rVV10 single point with Bader charges (20 atoms, 72 k-points): 27 s on 16 vCPUs (AMD EPYC)."]}}